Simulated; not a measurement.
{"series": "A vacancy of N, in a stack of amorphous HfO₂ between TiN(001) electrodes with 5.2 more O per nm², by its depth", "what_changes": "its depth", "about": "These values are gathered from the members' own records, and the series may have further members that aren't given here. A pair of members is compared in the methods that have both. The methods disagree on it if two put it in opposite orders, each by more than any stated margin, and it's otherwise too close to tell if one is within that margin. Signs are counted likewise. A percentage is null where the mean size is within the margin. Agreement between methods doesn't show that they're right.", "quantities": [{"quantity": "the formation energy at the electrode's Fermi level, with atoms from their elements, in eV"}, {"quantity": "the shift of the electron barrier at the nearer interface, in eV", "methods_and_checks": ["Plane-wave PAW DFT, with waves that fade out about a cutoff of 510 eV and end at 561, a shifted 2×2×1 k-mesh and 0.2 eV of Gaussian smearing, extrapolated to none. The meta-GGA r²SCAN relaxed all the atoms, and so did the screened hybrid HSE06 for a defect that was put over 3.5 Å into the oxide. The other values, with the meta-GGA LAK's and the GGA PBEsol's, are single points on r²SCAN's structures. Each functional's last run had a search for lower electronic states, and a free spin unless a note says otherwise. A hybrid gives the oxide the widest gap of these, and is the least suited to the metal. Against 10 measured barriers for electrons, in stacks with stoichiometric interfaces, HSE06 was 1.34 eV off on average (42% of their size), mostly too low. That failed our check, as it did no better between like cases than predicting no change. Against 8 measured barriers for electrons, in stacks with oxidised interfaces, HSE06 was 0.80 eV off on average (25% of their size), mostly too low. That failed our check, as it did no better between like cases than predicting no change. A defect's shift of the barrier had the measured sign in 9 of 9 cases in HSE06, as a median over sites, though 7 of those medians were under 0.1 eV. No formation energy or size of a shift was checked. The members also differ in their sites' own bonding. The cell is neutral, so any charge on the defect comes from the electrodes, whose Fermi level sets it. Every value is for this cell's 8.6 × 10¹³ defects per cm², with no correction to a lone defect. Inside the oxide that density favours smaller charges, lowers a positive defect's levels and raises a negative one's. No value has vibrations or temperature. In r²SCAN this glass's bands lie about 0.3 eV higher in its middle than near its faces, which a charged defect feels, and which the given edges average out. "], "members": [{"member": "4.3 Å inside the electrode from interface 1, where N69 had six Ti", "note": "In r²SCAN Ti76, Ti104 and Ti129 have moved in a chain, so in effect one Ti has left its site, 4.3 Å inside the electrode from interface 1, for a place 6.6 Å away and 2.0 Å from the electrode's outer plane at interface 1. So the values are of the defect together with that rearrangement. In r²SCAN the bonding also changed over 5 Å from the defect (8 bonds), which is particular to this model, and the bands' shifts include that dipole. Atoms there moved by up to 2.6 Å, so in another cell the energy could differ by half an eV or more. The barrier's shift is this form's, and not the defect's in general. In r²SCAN another form, in which no atom has left its site, is 1.06 eV higher, and at this cell's density shifts it by +0.03 eV instead of −0.29. ", "HSE06": -0.34, "LAK": -0.3, "r²SCAN": -0.29, "PBEsol": -0.25}, {"member": "in the electrode's outer plane at interface 1, where N114 had five Ti and one Hf", "note": "In r²SCAN O188 has left its own site and taken the N's, so the values include that move, and the vacancy is no longer at the place given. The barrier's shift is this form's, and not the defect's in general. In r²SCAN another form, in which no atom has left its site, is 1.42 eV higher, and at this cell's density shifts it by −0.05 eV instead of −0.30.", "HSE06": -0.35, "LAK": -0.31, "r²SCAN": -0.3, "PBEsol": -0.26}], "agreement": {"margin": 0.02, "all methods": {"on_each_member's_sign": {"agree": 2, "disagree": 0}, "on_each_pair's_order": {"agree": 0, "disagree": 0, "too_close_to_tell": 1}}, "LAK against HSE06": {"on_each_member's_sign": {"agree": 2, "disagree": 0}, "on_each_pair's_order": {"agree": 0, "disagree": 0, "too_close_to_tell": 1}, "mean_difference": 0.04, "mean_absolute_difference_as_percent_of_the_mean_size": 11.6, "mean_absolute_difference_in_changes_between_members_as_percent_of_their_mean_size": null}, "r²SCAN against HSE06": {"on_each_member's_sign": {"agree": 2, "disagree": 0}, "on_each_pair's_order": {"agree": 0, "disagree": 0, "too_close_to_tell": 1}, "mean_difference": 0.05, "mean_absolute_difference_as_percent_of_the_mean_size": 14.5, "mean_absolute_difference_in_changes_between_members_as_percent_of_their_mean_size": null}, "PBEsol against HSE06": {"on_each_member's_sign": {"agree": 2, "disagree": 0}, "on_each_pair's_order": {"agree": 0, "disagree": 0, "too_close_to_tell": 1}, "mean_difference": 0.09, "mean_absolute_difference_as_percent_of_the_mean_size": 26.1, "mean_absolute_difference_in_changes_between_members_as_percent_of_their_mean_size": null}}}]}